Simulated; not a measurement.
{"formula": "RbInMo2O8", "space_group": "P-3m1", "property": "Bader charges", "method": {"name": "r²SCAN, with Bader's analysis of the density", "program": "our DFT code", "known_error": "In our tests on over 100 crystals, our DFT code's and VASP's mean charges of an element differed by 0.01 e in the median, and by about 0.3 e at most, in perchlorates, where our DFT code's match a calculation with all the electrons."}, "notes": ["Sites are numbered by element in the order of the structure's list, and are given only where an element's atoms differ by 0.05 e or more.", "A Bader charge is not an oxidation state: in a salt it's usually smaller, and in an alloy it also counts how the atoms share the space.", "Our own script averages the atoms' charges, and gives any maximum of the density on a bond between two like atoms of a non-metal or metalloid to those atoms.", "The remaining notes are on the crystal's structure and ground state.", "A real form can lie above another if it is made at high pressure or temperature. DFT can also misrank two forms, as r²SCAN puts rutile above anatase, and hcp Co above bcc.", "In a wide-gap oxide of Ti, V, Nb, Ta, Mo or W, the gap in r²SCAN is typically 0 to 15% below the measured edge of absorption, by our tests."], "values": {"mean_charges_e": {"Rb": 0.9, "In": 2.13, "Mo": 2.74, "O": -1.06}, "charges_of_unlike_sites_e": {"O1": -0.95, "O2": -1.1}, "mean_basin_volumes_Å3": {"Rb": 26.2, "In": 11.4, "Mo": 11.6, "O": 19.0}}, "structure": {"cell": {"a": 5.855, "c": 7.593}, "sites": [["Rb", "1a", 0, 0, 0], ["In", "1b", 0, 0, 0.5], ["Mo", "2d", "1/3", "2/3", 0.2559], ["O", "2d", "1/3", "2/3", 0.0294], ["O", "6i", 0.1667, 0.8333, 0.3292]], "relaxed_in": "r²SCAN", "starting_structure": "a calculated one from the Materials Project"}, "ground_state": {"method": "r²SCAN", "program": "our DFT code", "energy_above_hull_meV_per_atom": 7, "magnetic_order": "none"}, "notes_on_the_results": {"notes": ["The basins leave out 6% of the cell, where the density is under 0.001 electrons per bohr³.", "The remaining notes are on the crystal's structure and ground state.", "The crystal lies 7 meV per atom above another structure of this formula, a measured one (COD 1526668) in space group Pnma."]}, "run_times": {"this_property": ["Our DFT code, r²SCAN single point with Bader charges (12 atoms, 240 k-points): 12 s on 4 vCPUs (AMD EPYC)."]}}